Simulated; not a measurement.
{"series": "Al(CH3)3* → Al(CH3)2* + CH3* on IrAl(110)", "what_changes": "the layer that covers the face", "about": "These values are gathered from the members' own records, and the series may have further members that aren't given here. A pair of members is compared in the methods that have both. The methods disagree on it if two put it in opposite orders, each by more than any stated margin, and it's otherwise too close to tell if one is within that margin. Signs are counted likewise. A percentage is null where the mean size is within the margin. Agreement between methods doesn't show that they're right.", "quantities": [{"quantity": "the top above the free molecule, in eV", "methods_and_checks": ["Plane-wave PAW DFT. rev-vdW-DF2 made the structures and vibrations, from starts that learned potentials proposed, and r²SCAN+rVV10, optB88-vdW and RPBE are single points on those structures. optB88-vdW is close kin to rev-vdW-DF2, so their agreement shows little. RPBE has no dispersion, so it binds large fragments too weakly, to the slab and to each other. A star marks what is adsorbed. Energies are electronic, with no zero-point energy unless they say so. PET-MAD ran with D3 dispersion. A covered cell keeps its whole layer, and no barrier to getting through that is counted. Against 15 barriers of small molecules on Ru, Rh, Ir and NiAl, derived from measurements (three are those of functionals that match molecular beams, one of them RPBE), the mean absolute error was 0.41 eV (46% of the mean size) in rev-vdW-DF2, 0.50 (55%) in r²SCAN+rVV10, 0.35 (39%) in optB88-vdW and 0.16 (18%) in RPBE. On average rev-vdW-DF2 put the 7 from the gas 0.56 eV (77%) too low, the 5 splittings on the surface 0.29 eV (31%) too low and the 3 recombinations 0.28 eV (22%) too high. In rev-vdW-DF2, 29 differences between them of over 0.2 eV (0.87 on average) were 58% off, and 86% had the right sign. So rev-vdW-DF2 missed our pass mark (0.2 eV and 25%, with differences under 50% off and 85% right in sign). RPBE met it. Trends between faces are barely tested. No measured case had a halogen, a precursor or a large ligand, or was on Mo or a silicide. That check is of clean faces. Among spectators only two values were checked, water's binding among O on Ru and CO's barrier to burning among O on Rh (with 0.44 of a layer, against the measured 0.5), and the mean absolute error was 0.18 eV (20% of the mean size) in rev-vdW-DF2, 0.33 (37%) in r²SCAN+rVV10, 0.18 (21%) in optB88-vdW and 0.27 (30%) in RPBE. These are too few for a pass."], "members": [{"member": "none", "note": "In DFT a rough band between a minimum of the reactants and one of the products showed no saddle above both, so the top is the highest minimum on it.", "rev-vdW-DF2": -1.81, "r²SCAN+rVV10": -2.07, "optB88-vdW": -1.77, "RPBE": -0.77}, {"member": "CH2CHCH2*, 3 in the cell, or 2.9 a nm²", "note": "On the lowest proposed path DFT found no saddle, and its start relaxed straight to the products. Its own record lists doubts.", "rev-vdW-DF2": -1.4, "r²SCAN+rVV10": -1.71, "optB88-vdW": -1.4, "RPBE": 0.17}, {"member": "PF3*, 3 in the cell, or 2.9 a nm²", "note": "On the lowest proposed path DFT found no saddle, and its start relaxed straight to the products. Its own record lists doubts.", "rev-vdW-DF2": -1.29, "r²SCAN+rVV10": -1.72, "optB88-vdW": -1.28, "RPBE": 0.36}, {"member": "CH3*, 8 in the cell, or 7.8 a nm²", "note": "In DFT a rough band between a minimum of the reactants and one of the products showed no saddle above both, so the top is the highest minimum on it. Its own record lists doubts. ", "rev-vdW-DF2": 1.23, "r²SCAN+rVV10": 0.95, "optB88-vdW": 1.23, "RPBE": 3.25}, {"member": "Cl*, 8 in the cell, or 7.8 a nm²", "note": "On the lowest proposed path DFT couldn't converge this step's saddle, so the barrier is only an estimate, which may be too high or too low. Its own record lists doubts. ", "rev-vdW-DF2": -0.51, "r²SCAN+rVV10": -0.7, "optB88-vdW": -0.66, "RPBE": 0.61}, {"member": "F*, 10 in the cell, or 9.8 a nm²", "note": "The Al–C distance is already 2.80 Å in the minimum before this saddle, which is past what counts as a bond. Its own record lists doubts. ", "rev-vdW-DF2": -2.41, "r²SCAN+rVV10": -2.89, "optB88-vdW": -2.27, "RPBE": -0.77}, {"member": "Ir*, 16 in the cell, or 15.6 a nm²", "note": "On the lowest proposed path DFT found no saddle, and its start relaxed straight to the products. Its own record lists doubts.", "r²SCAN+rVV10": -3.13, "optB88-vdW": -2.74, "RPBE": -1.47}]}]}